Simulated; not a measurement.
{"formula": "Pb3O4", "space_group": "P4_2/mbc", "property": "lattice thermal conductivity", "of": {"temperature_K": 600}, "method": {"name": "the phonons' Boltzmann equation with three-phonon, four-phonon and isotope scattering, and wave-like tunnelling between branches, on forces from r²SCAN", "program": "The DFT code, phono3py 4.13 and FourPhonon 1.3, with our own scripts for the force constants", "known_error": "In our tests near 300 K, some in PBEsol, crystals that were too anharmonic for this method or had imaginary modes came out at 0.3 to 4 times the measured value."}, "notes": ["An element's sites are numbered in the order in which the structure lists them.", "Wavevectors q are in the reciprocal axes of the conventional cell.", "The vibrations are calculated without spin–orbit coupling, which can shift them with such heavy atoms.", "The remaining notes are on the crystal's structure and ground state.", "The gap in r²SCAN is typically 20 to 30% too narrow, by our tests."], "caution": "Some of these results are doubtful; see the notes after them.", "values": {"conductivity_W_per_m_K": null}, "structure": {"cell": {"a": 8.902, "c": 6.631}, "sites": [["Pb", "4d", 0, 0.5, 0.25], ["Pb", "8h", 0.1453, 0.1641, 0], ["O", "8g", 0.3289, 0.8289, 0.25], ["O", "8h", 0.0945, 0.6342, 0]], "relaxed_in": "r²SCAN", "starting_structure": "a measured one from the Crystallography Open Database"}, "ground_state": {"method": "r²SCAN", "program": "dft", "energy_above_hull_meV_per_atom": 0, "magnetic_order": "none"}, "notes_on_the_results": {"notes": ["The conductivity isn't settled, since at 600 K the calculated widths of its phonons are on average 11.1% of their frequencies, and we trust this perturbation theory only up to 8%. Without four-phonon scattering, whose calculated rates are unsure once they are so high, the mean width would be 6.7%. The fitted force constants give no imaginary phonon.", "The solution itself came to 0.88 W/(m K), as a mean over directions. That and the figures below may be far off, and count as no values. In our tests, crystals that were too anharmonic mostly came out at 0.4 to 0.9 times their measured conductivities, but CuI at 4 times. The force constants were fitted to the forces in 50 randomly displaced supercells, with Born charges found by perturbation theory with r²SCAN.", "By direction, the solution came to 0.79 W/(m K) in the plane of a and b, and 1.08 along c.", "The heat capacity is 2.11 MJ/(m³ K). In displacements as large as classical thermal motion's, the cubic forces are 26% of the harmonic ones. The strongest bonds set that figure, which says little of a loosely held atom. Over all the modes, most of which carry little heat, the phonons' widths are on average 11.1% of their frequencies, and would be 6.7% without four-phonon scattering. Four-phonon collisions make 32% of the scattering of those that carry the heat.", "Half of the heat is carried by phonons below 29 cm⁻¹, and nine tenths below 292, in a spectrum that reaches 559. Half is carried by free paths of over 4.7 nm, in modes that hold 1.3% of the heat capacity. Half is carried by phonons that are faster than 1.7 km/s, and half by those that live longer than 3.5 ps. These medians follow whichever modes still carry the heat, so more scattering can raise them.", "By frequency, in steps of 50 cm⁻¹ from zero, the shares of the heat are 62, 11, 9, 4, 2, 3, 3 and 2%, with 5% above 400. By branch, counted from the lowest at each wavevector, the first 6 carry 19, 23, 11, 3, 1 and 1%, and the other 78 together 42%.", "These are the 8 modes with the largest shares of the heat on this mesh of 175 wavevectors, each with its number of equivalent wavevectors, its frequency, speed and lifetime, and their joint share: branch 2 at q = (1/5, 0, 0), ×4, 14 cm⁻¹, 1.8 km/s, 42 ps, 8.7%; branch 1 at q = (2/5, 1/5, 0), ×8, 16 cm⁻¹, 2.6 km/s, 8.7 ps, 5.1%; branch 3 at q = (1/5, 0, 0), ×4, 17 cm⁻¹, 2.2 km/s, 14 ps, 4.8%; branch 1 at q = (2/5, 1/5, 1/7), ×16, 18 cm⁻¹, 1.9 km/s, 7.4 ps, 4.0%; branch 2 at q = (1/5, 0, 1/7), ×8, 16 cm⁻¹, 1.5 km/s, 15 ps, 3.7%; branch 3 at q = (0, 0, 1/7), ×2, 25 cm⁻¹, 3.1 km/s, 12 ps, 3.5%; branch 2 at q = (1/5, 1/5, 1/7), ×8, 22 cm⁻¹, 1.6 km/s, 13 ps, 3.0%; branch 1 at q = (1/5, 1/5, 1/7), ×8, 11 cm⁻¹, 1.4 km/s, 7.7 ps, 1.5%. The modes nearest Γ also stand for the longer waves that the mesh misses, so their shares, and those of the lowest frequencies, depend on the mesh. The four-phonon rates are sampled at random, so the lifetime and share of a mode that is scattered mostly that way can be far off.", "It would be 44% higher without four-phonon scattering, the same with one isotope of each element, and the same by relaxation times, which treat every collision as resisting the flow. Tunnelling between modes gives 40% of it, or 0.35 W/(m K), which is left out of the shares of the heat above. Our own correction for the longest sound waves, which phono3py's mesh samples poorly, gives 7% of the conductivity. In grains of 100 nm, whose walls scatter every phonon, it is 0.82 W/(m K), or 93% as much. Of the heat in those grains, tunnelling aside, half is carried below 35 cm⁻¹ and nine tenths below 318, and the lowest three branches carry 47%. With the bulk crystal's tunnelling, the conductivity within such a grain is 0.71 W/(m K) along a, 0.71 along b and 1.04 along c. Tunnelling isn't calculated again for the mean values without four-phonon scattering, with one isotope of each element and in grains, but is held at 0.35 W/(m K).", "By the fitted force constants, the lowest optical mode at Γ is 32 cm⁻¹, with 86% of its kinetic energy on Pb (68% on Pb2 and 17% on Pb1) and 14% on O (13% on O1); and the lowest mode of the waves that double the cell, at M, is 8 cm⁻¹, moving the atoms mostly perpendicular to c, with 92% of its kinetic energy on Pb (54% on Pb2 and 38% on Pb1). Under 40 cm⁻¹ the fit can be off by tens of cm⁻¹, and can hide a weak instability.", "At 600 K its phonons are strongly damped. Heat then also shifts their frequencies, which is left out, and can change the value by a third or more.", "In its harmonic spectrum, by frozen waves, a mode at Γ or on the zone's boundary is too soft, beside the calculation's noise, to be sure of its frequency or that it's real."]}, "run_times": {"this_property": ["Drawing of randomly displaced supercells: 3 s on 4 vCPUs (Intel Xeon).", "r²SCAN single point, 54 runs: from 17 s (84 atoms, 4 k-points) to 1.9 min (140 atoms, 9 k-points) on 16 vCPUs (AMD EPYC), summing to 34 min.", "r²SCAN DFPT permittivity and Born charges with their ground state (28 atoms, 36 k-points, further k-points of its own for the field's response): 29 s on 16 vCPUs (AMD EPYC).", "phono3py and FourPhonon, phonon Boltzmann transport with three-phonon scattering and randomly sampled four-phonon processes, after a fit of force constants to given forces (28 atoms, 175 three-phonon q-points): 3.4 min on 16 vCPUs (AMD EPYC).", "Together these used 10 vCPU-hours."]}}